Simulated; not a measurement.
{"formula": "BeS", "space_group": "F-43m", "property": "the band gap in LAK, TASK, mTASK or HLE17, semilocal stand-ins for a hybrid", "method": {"name": "a meta-GGA made for gaps, starting from the crystal as relaxed in r²SCAN", "program": "VASP 6.6.1", "settings": {"functional": "HLE17"}, "run_in": "HLE17", "in_general": "Each meta-GGA is self-consistent on the ground state's structure and magnetic order, without spin–orbit coupling. In our tests against measured gaps, mean errors for s–p semiconductors and wide-gap insulators were: TASK +0.1 and −0.5 eV, mTASK +0.4 and +0.5, LAK −0.2 and −2.4, HLE17 −0.3 and −1.7, and r²SCAN −0.6 and −2.5. All were low for oxides with empty d shells, and TASK averaged −0.7 in oxides and fluorides. VASP gives the levels, and our own scripts find the band edges. Any check in GPAW calls Libxc through a wrapper of our own for LAK and HLE17, and makes some of its PAW files afresh.", "caveats": ["HLE17's authors scaled its exchange and correlation empirically, partly to match semiconductors' measured band gaps, and this crystal may have been among those used."]}, "structure": {"cell": {"a": 4.869}, "sites": [["Be", "4a", 0, 0, 0], ["S", "4c", 0.25, 0.25, 0.25]], "relaxed_in": "r²SCAN", "starting_structure": "a measured one from the Crystallography Open Database"}, "values": {"band_gap_in_HLE17_in_eV": 4.58, "excess_of_the_least_direct_gap_over_the_band_gap_in_HLE17_in_eV": 2.21}, "notes_on_the_results": {"notes": ["Band gap in HLE17, by VASP, on the structure that r²SCAN gave: 4.58 eV, indirect, from Γ to X. The least direct gap is 6.79 eV, at a point near k = (0.11, 0.04, 0). Here k is in the reciprocal axes of the conventional cell.", "Band gap in r²SCAN itself, by our DFT code in the ground state: 3.59 eV, indirect, from Γ to X."]}, "run_times": {"this_calculation": ["VASP, HLE17 ground state and band-edge search (2 atoms, 7×7×7 k-mesh): 34 s on 16 vCPUs (Intel Xeon)."]}}